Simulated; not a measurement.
{"formula": "Fe5Cr(PO4)6", "space_group": "R3", "property": "orbital make-up of the electronic states", "method": {"name": "r²SCAN+U (U = 2.5 eV on Fe and 1 eV on Cr), with Löwdin's projections of the states", "program": "our DFT code", "known_error": "In our tests on eleven compounds of Cr to Ni, VASP's U, which acts on other orbitals than our DFT code's, gave the d states 1 to 9 points more of the valence edge, in one made the lowest empty state another band's, and moved the d states' centre up by up to 0.4 eV and the anion's p down by up to 0.6 in the five where those were compared, while another choice of orbitals often changes a share by 10 to 60% of itself."}, "notes": ["Our DFT code projects the states on free atoms' orbitals, made orthogonal by Löwdin's method, and our own script averages over energy, so counts and shares are approximate.", "A shell's centre is the mean energy of the middle 80% of its filled states, over all its element's atoms, and its marks are the means around their 10% and 90% points. Its count includes its share of the bonds, so a formally empty shell has one too.", "What a shell has below the lowest energy that is counted, as in the 2s bands of N, O and F, is left out, so its count can be short.", "Energies are from the valence-band top, and states are counted down to −12 eV. A shell may have gaps between its marks, so its centre is a mean and needn't be a level. Weight in a distant band can pull a mark far out, and the centre too.", "The U lowers the filled states of the shell that it acts on and raises the empty ones, so these figures depend on its size.", "The shares of the highest filled and the lowest empty state are means over any states that are degenerate with them. Those within 0.3 eV can differ, since a flatter band nearby can outweigh that state.", "The rest of the states lies in shells that aren't named, such as most elements' outer s, or in no orbital, as between the atoms. Most metals' empty p shells aren't projected on, so their neighbours' counts and shares take in part of that weight.", "The remaining notes are on the crystal's structure and ground state.", "In our tests on oxides, the gap in r²SCAN with a U missed measured ones by 0.5 eV on average, and was about as often too wide as too narrow.", "r²SCAN+U can choose the wrong magnetic order, or give one to a crystal that really has none."], "structure": {"cell": {"a": 8.552, "c": 20.141}, "sites": [["Fe", "3a", 0, 0, 0], ["Fe", "3a", 0, 0, 0.1449], ["Fe", "3a", 0, 0, 0.352], ["Fe", "3a", 0, 0, 0.4982], ["Fe", "3a", 0, 0, 0.6453], ["Cr", "3a", 0, 0, 0.8572], ["P", "9b", 0.0348, 0.6667, 0.9147], ["P", "9b", 0.0384, 0.3708, 0.4159], ["O", "9b", 0.0083, 0.8042, 0.3102], ["O", "9b", 0.0089, 0.2002, 0.8107], ["O", "9b", 0.0079, 0.8331, 0.9258], ["O", "9b", 0.0098, 0.1772, 0.4269], ["O", "9b", 0.1406, 0.6798, 0.853], ["O", "9b", 0.1413, 0.4604, 0.3531], ["O", "9b", 0.1665, 0.6769, 0.2369], ["O", "9b", 0.1669, 0.487, 0.7375]], "relaxed_in": "r²SCAN+U (U = 2.5 eV on Fe and 1 eV on Cr)", "starting_structure": "a calculated one from the Materials Project"}, "values": {"filled_shells": {"Fe 3d": {"electrons_per_atom": 5.6, "centre_eV": -6.51, "lower_mark_eV": -8.5, "upper_mark_eV": -2.6}, "Cr 3d": {"electrons_per_atom": 4.0, "centre_eV": -2.21, "lower_mark_eV": -6.3, "upper_mark_eV": 0.0}, "P 3p": {"electrons_per_atom": 1.0, "centre_eV": -5.72, "lower_mark_eV": -7.8, "upper_mark_eV": -2.9}, "O 2p": {"electrons_per_atom": 5.1, "centre_eV": -3.55, "lower_mark_eV": -7.6, "upper_mark_eV": -1.0}}, "shares_within_0.3_eV_of_the_valence_band_top_percent": {"O 2p": 47, "Cr 3d": 46, "Fe 3d": 3, "P 3p": 1, "the rest": 3}, "shares_within_0.3_eV_of_the_conduction_band_bottom_percent": {"Fe 3d": 91, "O 2p": 7, "the rest": 1}, "shares_of_the_highest_filled_state_percent": {"O 2p": 49, "Cr 3d": 44, "Fe 3d": 2, "P 3p": 1, "the rest": 3}, "shares_of_the_lowest_empty_state_percent": {"Fe 3d": 90, "O 2p": 8, "the rest": 1}, "other_spins_edge_below_the_valence_band_top_eV": 0.59, "other_spins_edge_above_the_conduction_band_bottom_eV": 0.12, "top_and_bottom_have_opposite_spins": false}, "ground_state": {"method": "r²SCAN+U", "program": "our DFT code", "energy_above_hull_meV_per_atom": 38, "magnetic_order": "ferrimagnetic"}, "run_times": {"this_property": ["Our DFT code, r²SCAN+U single point with density of states (36 atoms, 4×4×4 k-mesh, 8×8×8 k-mesh for the density of states, spin-polarised): 4.0 min on 16 vCPUs (AMD EPYC)."]}}